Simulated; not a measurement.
{"formula": "Ba3ZrRuO7", "space_group": "I4mm", "property": "altermagnetism and spin splitting", "method": {"name": "r²SCAN", "program": "dft", "known_error": "Its classing of a given order agreed with a second analysis for all 137 antiferromagnets in our tests, so it is as sure as the calculated order and structure."}, "notes": ["These values belong to the calculated collinear order, which may well not be the real one, and another order would have others.", "In the calculated order, spins are opposed in half of the Ru–Ru pairs at 4.12 Å and in all at 5.83 Å. The real crystal's pattern can be another.", "The remaining notes are on the crystal's structure and ground state.", "Without a U, r²SCAN can turn an insulating oxide or halide with moments into a metal.", "r²SCAN can give a metal moments that are too large, or that the real one lacks, and can choose the wrong order."], "caution": "The crystal's structure or ground state is in some doubt; see the notes after the results.", "values": {"is_altermagnet": false, "largest_spin_moment_within_a_sphere_μB": 1.11}, "structure": {"cell": {"a": 4.124, "c": 21.536}, "sites": [["Ba", "2a", 0, 0, 0], ["Ba", "2a", 0, 0, 0.1763], ["Ba", "2a", 0, 0, 0.369], ["Zr", "2a", 0, 0, 0.7773], ["Ru", "2a", 0, 0, 0.5845], ["O", "2a", 0, 0, 0.4925], ["O", "2a", 0, 0, 0.6775], ["O", "2a", 0, 0, 0.8748], ["O", "4b", 0, 0.5, 0.0853], ["O", "4b", 0, 0.5, 0.2765]], "relaxed_in": "r²SCAN", "starting_structure": "a calculated one, made by putting other elements into a structure from the Materials Project or the Crystallography Open Database and relaxing it with the learned potential PET-OMat"}, "ground_state": {"method": "r²SCAN", "program": "dft", "energy_above_hull_meV_per_atom": 22, "magnetic_order": "antiferromagnetic", "kind_of_order_is_decided_in_this_method": false}, "notes_on_the_results": {"notes": ["It isn't an altermagnet, since a translation takes one spin's atoms to the other's, which makes the two spins' bands the same at every k-point. None of the orders that were searched is one.", "The remaining notes are on the crystal's structure and ground state.", "The magnetic order is undecided, since the lowest states are too close to rank with confidence.", "In its magnetic order, a distortion shifts atoms by up to 0.01 Å, which is averaged out in the structure that is given.", "The ground state leaves out spin–orbit coupling, which is strong on Ru, and can change or remove the moments, and with them the order and any gap."]}}